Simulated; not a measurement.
{"formula": "V4Ru3Pt2", "space_group": "C2/m", "property": "magnetic ground state among collinear orders", "method": {"name": "r²SCAN", "program": "dft", "known_error": "On metals of V to Ni other than oxides and halides in our tests, it told rightly whether a magnet has a net moment or is an antiferromagnet in 82 of 96, made strong magnets' net moments 14% too large on average, and gave moments to 13 of 22 that have no magnetic order. Its competing phases and elements may have used any of our builds. Put on one zero, their energies agreed within 0.13 meV per atom in nine of ten, but about one magnetic run in fifty ended in another state."}, "notes": ["The moments are spins alone, and a site's is that within a sphere whose radius is about 0.4 of its atom's shortest bond.", "A label such as V1 counts that element's sites, in the structure's order.", "The values with spin–orbit coupling rest on a further run, with no atom moved and the spins started along c. All the others leave it out.", "The polarisation is averaged over about 0.1 eV.", "Moments that are too large can reverse the polarisation's sign, as they do in iron.", "In our tests r²SCAN made most magnetic metals' net moments too large, a few by over half. A weak moment can be several times too large, and even a large one may not be real."], "caution": "Some of these results are doubtful; see the notes after them.", "values": {"magnetic_order": "ferromagnetic", "kind_of_order_is_decided_in_this_method": true, "net_moment_μB_per_formula_unit": 2.19, "magnetisation_T": 0.2, "site_moments_μB": {"V1": 0.31, "V2": 0.93, "Ru1": -0.25, "Ru2": -0.21}, "spin_polarisation_at_fermi_level_percent": 22, "with_spin_orbit": {"sizes_of_spin_moments_μB": {"V": {"from": 0.29, "to": 0.92}, "Ru": 0.22}, "net_spin_moment_μB_per_formula_unit": 2.13}, "without_it_on_the_same_k_points": {"sizes_of_spin_moments_μB": {"V": {"from": 0.3, "to": 0.93}, "Ru": 0.23}, "net_spin_moment_μB_per_formula_unit": 2.17}, "list_of_orders": [{"order": "parallel spins", "energy_meV_per_magnetic_atom": 0}, {"order": "spins opposed in none of the V2–V2 pairs at 2.80 Å, all at 3.59 Å and none at 6.07 Å (0.8 μB on only half of the V)", "energy_meV_per_magnetic_atom": 10.1}, {"order": "spins opposed in none of the V2–V2 pairs at 2.80 Å, none at 3.59 Å and all at 6.07 Å (0.9 μB on only half of the V)", "energy_meV_per_magnetic_atom": 10.8}, {"order": "spins opposed in all of the V1–V1 pairs at 2.52 Å, all of the V2–V2 pairs at 2.80 Å, none at 3.59 Å and all at 6.07 Å (0.2 to 0.8 μB on V)", "energy_meV_per_magnetic_atom": 28}]}, "structure": {"cell": {"a": 8.358, "b": 3.876, "c": 7.946, "beta": 104.4}, "sites": [["V", "4i", 0.0105, 0, 0.3443], ["V", "4i", 0.3385, 0, 0.1127], ["Ru", "2a", 0, 0, 0], ["Ru", "4i", 0.3367, 0, 0.4348], ["Pt", "4i", 0.3326, 0, 0.7794]], "relaxed_in": "r²SCAN", "starting_structure": "a calculated one from the Alexandria database"}, "ground_state": {"method": "r²SCAN", "program": "dft", "energy_above_hull_meV_per_atom": 137}, "notes_on_the_results": {"notes": ["By their coarse meshes of k-points, the list's energies can be several meV off.", "The opposed moments on Ru are too small to count in the order's name, and over 0.5 μB they would make it ferrimagnetic.", "This is the lowest state found from 15 collinear starts. The list's distances and energies, per magnetic atom, are from rougher runs with fewer k-points, on the structure relaxed from parallel spins. With the two compared states relaxed and with the full k-points, the best other state (spins opposed in none of the V1–V1 pairs at 2.52 Å, half of V2–V2 at 2.80 Å, all at 3.59 Å and all at 6.07 Å) lies 7.0 meV per magnetic atom higher. The list leaves out further states, from +11.0 up. The atoms that count as magnetic here are half of the V.", "The best other state, which lay at +18.2 meV per magnetic atom in the rougher runs, has relaxed into a structure that differs from the ground state's by a strain of up to 2.1% and shifts of up to 0.07 Å. A start with parallel spins that is relaxed from there reaches no clearly lower form."]}}